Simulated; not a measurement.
{"formula": "BaO", "space_group": "Fm-3m", "property": "point defect", "of": {"defect": "Na on Ba's site"}, "method": {"name": "r²SCAN supercell at one k-point, searched from several starting structures in PBEsol, relaxed in VASP, given its energies by single points in our DFT code, corrected for its size, and set against HSE06's band edges", "program": "VASP 6.6.1 for the supercells' structures, with our DFT code for their energies, our DFT code for the band edges and the permittivity, and pydefect 0.10.1 for the correction", "known_error": "Twenty-four acceptors' levels were 0.26 eV from measured ones on average, and mostly too deep, and localised holes were up to 0.8 eV too deep; formation energies were 0.5 eV off for Schottky and Frenkel pairs, nearly all in halides, and a like calculation of neutral oxygen vacancies was 0.8 eV off. All those tests but the oxygen vacancies' had VASP's energies for the supercells, and not our DFT code's. The cells weren't relaxed again in our DFT code, which would usually change the energies only slightly. A capture's relaxation and emission peak are more sensitive to that."}, "notes": ["The remaining notes are on the crystal's structure and ground state.", "The gap in r²SCAN is typically 20 to 30% too narrow, by our tests."], "caution": "Some of these results are doubtful; see the notes after them.", "values": {"host_band_gap_eV": 3.32, "stable_charges": [1, 0, -1], "transition_levels": [{"charges": "+1/0", "above_valence_band_eV": null, "below_conduction_band_eV": null}, {"charges": "0/-1", "above_valence_band_eV": 0.35, "below_conduction_band_eV": 2.97}], "formation_energy_with_fermi_level_at_valence_band_top_eV": {"+1": 1.06, "0": 1.2, "-1": 1.55}, "formation_energy_with_fermi_level_in_mid_gap_eV": -0.11, "growth_for_these_energies": {"favours_the_defect": "most", "chemical_potentials_from_elements_at_0_K_eV": {"Na": -1.48, "Ba": -4.42}, "in_equilibrium_with": ["O₂ gas at 1000 K and 1 bar", "solid Na₂O from the Materials Project"]}, "unpaired_electrons": {"+1": 0, "0": 1, "-1": 0}, "capture_of_a_carrier": {"charge_before": 0, "captures": "electron", "zero_phonon_line_eV": 2.97, "relaxation_energy_eV": 0.65, "mean_phonon_energy_meV": 32, "huang_rhys_factor": 20.4, "classical_barrier_to_nonradiative_capture_eV": 2.08, "emission_peak_if_radiative_eV": 2.32, "emission_width_at_300_K_eV": 0.46}}, "structure": {"cell": {"a": 5.544}, "sites": [["Ba", "4a", 0, 0, 0], ["O", "4b", 0.5, 0.5, 0.5]], "relaxed_in": "r²SCAN", "starting_structure": "a measured one from the Crystallography Open Database"}, "ground_state": {"method": "r²SCAN", "program": "our DFT code", "energy_above_hull_meV_per_atom": 0, "magnetic_order": "none"}, "notes_on_the_results": {"notes": ["Charges from +3 to −1 were calculated, in a supercell of 54 atoms whose images lie 11.8 Å apart. There, at one mean-value k-point, away from Γ, VASP relaxed 13 defect structures with PBEsol, and then, with r²SCAN, the best at each charge that the defect held. A relaxation stops, often at its first step in the second functional, once it is predicted to gain under 4 meV more in the first or 8 meV in the second, and that gain is counted. One that runs out of steps may have up to 50 meV left. The size correction (after Kumagai and Oba) uses a static permittivity of 59.", "Aligned by the mean electrostatic potential, HSE06's valence-band top lies 0.71 eV below r²SCAN's, and its conduction-band bottom 0.29 eV above r²SCAN's, whose gap is 2.32 eV with the supercell's settings. Unless it is said below, a deep level stays put while those edges move, so its depth changes by that edge's shift.", "The formation energies and levels are from single points in our DFT code with r²SCAN, at the same k-point, on the structures that VASP relaxed: the perfect cell's and the defect's at charges of +1 and −1, and also as the trapped hole distorts it. The elements' energies are our DFT code's too, as the chemical potentials are. The structures, the spins, the orbitals that decide which states count and the relaxation that follows a capture are VASP's. So are r²SCAN's own gap and band edges above, and the energy by which the perfect crystal traps a carrier, which therefore compares only roughly with the energies here.", "The level (+1/0) isn't settled, since if the localised hole comes out too deep, it comes out too near the valence band. The crossing (+1/−1) doesn't depend on that, and lies 0.24 eV above the valence-band top. At the level (0/−1) the hole is localised on a single O (one with 5 Ba and 1 Na neighbours), though it is at the point of spreading. Its energy is taken from the orbital that it empties, in the distorted cell with that orbital filled, since r²SCAN would spread it out, and moves with the valence-band top from r²SCAN to HSE06.", "At a charge of −1, it has 6 O at 2.64 to 3.04 Å, where Ba had 6 O at 2.77 Å. At a charge of +1, it has 5 O at 2.27 to 2.92 Å, where Ba had 6 O at 2.77 Å (of which 1 O is now 2.98 Å away), and lies 0.4 Å off the site, and 2 O atoms have moved 1.2 Å towards the defect's site. At a charge of 0 the defect has the localised hole. 62% of its orbital is on one O, with 24% in all on two more O, up to 5.4 Å away. The first O's bond to Na, of 2.64 Å, hardly changes, and its 5 bonds to Ba, of 2.74 Å, lengthen by between 0.01 and 0.22 Å.", "At a charge of 0 the defect can capture an electron from the conduction-band bottom, which frees 2.97 eV. The atoms then move, and give 0.65 eV to phonons, so the emission peaks at 2.32 eV. Of that relaxation, 0.37 eV is the correction for the cell's size, mostly for the ions' polarisation beyond it. The motion and its forces are only those within the cell. By the forces that set off that motion, the phonons' mean energy is 32 meV, and so the Huang–Rhys factor is 20. That makes the band 0.34 eV wide at half its height in the cold, and 0.46 eV at 300 K. The two states' parabolas cross 2.1 eV up, which is the classical barrier to capture without light. Any error in HSE06's gap passes into these energies. For the capture's relaxation, the trapped hole's structure was relaxed again, with a looser limit on the hole's spread, until its atoms came to rest. It then has 73% of its orbital on its two leading atoms, and is bound as deeply. Its level and structure as given here, and the energy that is freed, are from before that last step. Stiff modes rule the phonons' mean energy, so the Huang–Rhys factor is a lower bound. In our tests in GaN, this method's emission peaks were 0.15 to 0.9 eV too low.", "By this method a hole also traps itself in the perfect crystal, by 0.15 eV, so no more than the rest of its depth binds it to the defect.", "These numbers aren't settled, and are only for information. Counted from the valence-band top, the runs put the level (+1/0) at 0.13 eV.", "O₂ is taken as no richer than at 1000 K and 1 bar, and all else is at 0 K. With the Fermi level less than 1.77 eV below the conduction-band bottom its energy is below zero, so it would form until it had pushed the Fermi level back.", "The charge 0 is stable by only 0.11 eV, which is within this method's error, so it may not be stable at all. Places off the site weren't searched at a charge of −1, and so small an ion may lie lower at one. This Na has no valence electron left to give once the defect's charge is −1, so at +1 the further holes are on the host's atoms, some of which may have formed a new bond. Only the nearest neighbours are listed, so longer bonds may be left out. HSE06 often makes so wide a gap too narrow, by a few tenths of an eV or, in the widest, by over 2 eV, so levels may lie further from one edge or both than is given, and one just inside the true gap may be missed. The edges' error also passes into the formation energies of charged states, and of those with a shallow or localised carrier."]}, "run_times": {"this_property": ["Our DFT code, r²SCAN single point, 5 runs: from 3 s (2 atoms, 6×6×6 k-mesh) to 45 s (54 atoms, 1 k-point, charged cell) on 4 vCPUs (Intel Xeon), summing to 2.3 min.", "Our DFT code, HSE06 single point (2 atoms, 6×6×6 k-mesh): 3 s on 16 vCPUs (AMD EPYC).", "Our DFT code, r²SCAN single point with band energies, 2 runs (2 atoms, 432 k-points): 3 s (bands at 4 k-points) and 3 s (bands at 37 k-points) on 4 vCPUs (Intel Xeon).", "Our DFT code, r²SCAN DFPT Γ-point phonons, permittivity and Born charges with their ground state (2 atoms, 7×7×7 k-mesh, further k-points of its own for the field's response): 7 s on 4 vCPUs (Intel Xeon).", "pydefect, finite-size charge corrections, 22 runs: 1 to 5 s each on 4 vCPUs, summing to 48 s.", "Its runs, timed or not, include those on the perfect crystal, and any on an element, but not those behind its hull of competing phases."]}}